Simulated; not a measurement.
{"formula": "C11H8CdClN3S", "space_group": "P-1", "property": "effective masses", "method": {"name": "r²SCAN+rVV10 without spin–orbit coupling or phonons, as the bare bands' conductivity masses, averaged over each edge's carriers at 300 K", "program": "The DFT code and BoltzTraP2 26.3.1"}, "notes": ["A carrier's mass is the harmonic mean over directions.", "The distance to the next band is the least at one k-point, among the states within 0.1 eV of the edge.", "Values are capped at 50 mₑ. A heavier mass is only rough, and the interpolation's noise can make it far too light.", "Coordinates of k are in the reciprocal axes of the conventional cell.", "The remaining notes are on the crystal's structure and ground state.", "The gap in r²SCAN+rVV10 is typically 20 to 30% too narrow, by our tests."], "caution": "Some of these results are doubtful; see the notes after them.", "values": {"electron_mass_mₑ": 8.0, "electron_masses_by_direction_mₑ": {"at 21° from a": 3.7, "at 6° from b": 11, "normal to the ab plane": "over 50"}, "electron_density_of_states_mass_mₑ": 7.9, "effective_density_of_conduction_states_at_300_K_per_cm3": 5.6e+20, "conduction_bottom_at": "zone-boundary point k = (0, 0, 0.5)", "distance_to_the_next_conduction_band_eV": 0.1, "hole_mass_mₑ": 5.9, "hole_masses_by_direction_mₑ": {"at 3° from a": 2.9, "at 21° from [01−1]": 8.1, "at 15° from the normal to the ab plane": 26}, "hole_density_of_states_mass_mₑ": 6.0, "effective_density_of_valence_states_at_300_K_per_cm3": 3.7e+20, "valence_top_at": "zone-boundary point k = (0.5, −0.5, 0)", "distance_to_the_next_valence_band_eV": 0.06}, "structure": {"cell": {"a": 7.56, "b": 9.268, "c": 9.466, "alpha": 104.42, "beta": 105.48, "gamma": 105.06}, "sites": [["Cd", "2i", 0.0216, 0.2917, 0.4163], ["C", "2i", 0.0567, 0.3059, 0.0907], ["C", "2i", 0.1064, 0.8455, 0.9543], ["C", "2i", 0.1085, 0.3643, 0.9798], ["C", "2i", 0.2123, 0.9397, 0.1101], ["C", "2i", 0.2211, 0.0188, 0.4836], ["C", "2i", 0.2723, 0.4999, 0.0287], ["C", "2i", 0.2767, 0.0348, 0.8735], ["C", "2i", 0.3171, 0.5117, 0.2903], ["C", "2i", 0.352, 0.0869, 0.1461], ["C", "2i", 0.3807, 0.5747, 0.1866], ["C", "2i", 0.3835, 0.1365, 0.0255], ["N", "2i", 0.1425, 0.8931, 0.8386], ["N", "2i", 0.1598, 0.3815, 0.244], ["N", "2i", 0.2056, 0.1425, 0.4882], ["H", "2i", 0.0242, 0.3061, 0.8563], ["H", "2i", 0.1859, 0.8996, 0.2028], ["H", "2i", 0.2991, 0.0661, 0.775], ["H", "2i", 0.3116, 0.5435, 0.9411], ["H", "2i", 0.3944, 0.5672, 0.4153], ["H", "2i", 0.4349, 0.1618, 0.2666], ["H", "2i", 0.4903, 0.2512, 0.0497], ["H", "2i", 0.5121, 0.6789, 0.2316], ["S", "2i", 0.2512, 0.8492, 0.477], ["Cl", "2i", 0.2278, 0.547, 0.6512]], "relaxed_in": "r²SCAN+rVV10", "starting_structure": "a measured one from the Crystallography Open Database"}, "ground_state": {"method": "r²SCAN+rVV10", "program": "dft", "energy_above_hull_meV_per_atom": 235, "magnetic_order": "none"}, "notes_on_the_results": {"notes": ["Electrons, whose edge lies at the zone-boundary point k = (0, 0, 0.5): 3.66 mₑ at 21° from a, 11.1 at 6° from b and 83 normal to the ab plane, with a harmonic mean of 8.00. Their density-of-states mass, with all bands and valleys, is 7.94 mₑ. At the edge's own wavevector, the next band lies 0.27 eV higher. Among the states within 0.1 eV of the edge, that vertical distance falls to about 0.10 eV.", "The remaining notes are on the crystal's structure and ground state.", "Its volume ends 5% smaller than in the measured structure from which it began. The calculation leaves out thermal and zero-point expansion."], "on_the_method": {"known_error": "We have no test on bands as narrow as its electrons' and holes', whose masses depend strongly on the functional, and whose real carriers often hop as small polarons."}}, "run_times": {"this_property": ["r²SCAN+rVV10 single point with band energies, 4 runs (50 atoms, 18 k-points): from 21 s (bands at 50 k-points) to 60 s (bands at 320 k-points) on 16 vCPUs (AMD EPYC), summing to 2.9 min.", "BoltzTraP2, band interpolation and Boltzmann transport (50 atoms, 7 bands, 312 irreducible k-points): 3 s on 4 vCPUs (Intel Xeon).", "Together these used 47 vCPU-minutes."]}}